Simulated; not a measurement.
{"formula": "K2FeF5", "space_group": "Pnma", "property": "a calculation that gave no result", "of": {"calculation": "magnetocrystalline anisotropy", "settings": {"functional": "r2SCAN", "self-consistent": false}}, "method": {"name": "magnetocrystalline anisotropy, for the crystal as relaxed in r²SCAN+U (U = 2.5 eV on Fe)", "program": "dft"}, "notes": ["The remaining notes are on the crystal's structure and ground state.", "In our tests on five chlorides and bromides, the gap in r²SCAN with a U was up to 1.5 eV too narrow. We have tested no fluoride, whose gap may be several eV too narrow.", "r²SCAN+U can choose the wrong magnetic order, or give one to a crystal that really has none."], "structure": {"cell": {"a": 7.326, "b": 5.662, "c": 11.519}, "sites": [["K", "4c", 0.0171, 0.25, 0.223], ["K", "4c", 0.3417, 0.25, 0.9152], ["Fe", "4c", 0.3279, 0.25, 0.5632], ["F", "4a", 0, 0, 0], ["F", "4c", 0.2197, 0.25, 0.4098], ["F", "4c", 0.4761, 0.25, 0.6981], ["F", "8d", 0.1743, 0.0031, 0.6151]], "relaxed_in": "r²SCAN+U (U = 2.5 eV on Fe)", "starting_structure": "a measured one from the Crystallography Open Database"}, "ground_state": {"method": "r²SCAN+U", "program": "dft", "energy_above_hull_meV_per_atom": 0, "magnetic_order": "antiferromagnetic"}, "notes_on_the_results": {"notes": ["The anisotropy is not settled, since the spins' response to spin–orbit coupling comes out unstable. An unstable response may be the method's fault, or the calculated collinear order may be no minimum."]}, "run_times": {"this_calculation": ["r²SCAN single point with force-theorem magnetic anisotropy, stopped by an error, 3 runs (32 atoms, 24 k-points, spin-polarised): 2.1 to 3.0 min each on 16 vCPUs (AMD EPYC), summing to 7.6 min."]}}